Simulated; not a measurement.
{"formula": "Mn2Pd7Au2", "space_group": "Imm2", "property": "magnetic ground state among collinear orders", "method": {"name": "r²SCAN", "program": "dft", "known_error": "On metals of V to Ni other than oxides and halides in our tests, it told rightly whether a magnet has a net moment or is an antiferromagnet in 82 of 96, made strong magnets' net moments 14% too large on average, and gave moments to 13 of 22 that have no magnetic order. Its competing phases and elements may have used any of our builds. Put on one zero, their energies agreed within 0.13 meV per atom in nine of ten, but about one magnetic run in fifty ended in another state."}, "notes": ["The moments are spins alone, and a site's is that within a sphere whose radius is about 0.4 of its atom's shortest bond.", "A label such as Pd2 counts that element's sites, in the structure's order.", "The values with spin–orbit coupling rest on a further run, with no atom moved and the spins started along c. All the others leave it out.", "Plain r²SCAN's moments in the antiferromagnetic metals that we tested were about right where the measured ones are large, but 1 to 2 μB too high where those are about 2 μB or less. Plain r²SCAN also gives moments, small or large, to many metals that have no magnetic order."], "caution": "Some of these results are doubtful; see the notes after them.", "values": {"magnetic_order": "antiferromagnetic", "kind_of_order_is_decided_in_this_method": true, "net_moment_μB_per_formula_unit": 0.0, "site_moments_μB": {"Mn": [4.1, -4.1], "Pd2": [0.03, -0.03], "Pd3": [0.04, -0.04], "Pd4": [0.03, -0.03]}, "with_spin_orbit": {"sizes_of_spin_moments_μB": {"Mn": 4.1}}, "without_it_on_the_same_k_points": {"sizes_of_spin_moments_μB": {"Mn": 4.1}}, "list_of_orders": [{"order": "the ground state's order (spins opposed in none of the Mn–Mn pairs at 4.17 Å, all at 4.24 Å, all at 4.77 Å and none at 6.95 Å)", "energy_meV_per_magnetic_atom": -26}, {"order": "spins opposed in all of the Mn–Mn pairs at 4.17 Å, half at 4.24 Å, all at 4.77 Å and none at 6.95 Å", "energy_meV_per_magnetic_atom": -23}, {"order": "spins opposed in none of the Mn–Mn pairs at 4.17 Å, none at 4.24 Å, all at 4.77 Å and none at 6.95 Å", "energy_meV_per_magnetic_atom": -23}, {"order": "spins opposed in all of the Mn–Mn pairs at 4.17 Å, half at 4.24 Å, none at 4.77 Å and none at 6.95 Å", "energy_meV_per_magnetic_atom": -20}, {"order": "parallel spins", "energy_meV_per_magnetic_atom": 0}]}, "structure": {"cell": {"a": 4.179, "b": 12.03, "c": 6.929}, "sites": [["Mn", "4d", 0, 0.1984, 0], ["Pd", "2a", 0, 0, 0.193], ["Pd", "4d", 0, 0.1534, 0.4943], ["Pd", "4d", 0, 0.3419, 0.7125], ["Pd", "4d", 0, 0.3441, 0.2812], ["Au", "2a", 0, 0, 0.8006], ["Au", "2b", 0, 0.5, 0.9905]], "relaxed_in": "r²SCAN", "starting_structure": "a calculated one from the Alexandria database"}, "ground_state": {"method": "r²SCAN", "program": "dft", "energy_above_hull_meV_per_atom": 87}, "notes_on_the_results": {"notes": ["By their coarse meshes of k-points, the list's energies can be several meV off.", "Spins are parallel out to 4.18 Å, and opposed in all of the Mn–Mn pairs at 4.23 Å and in all at 4.77 Å. The spins form alternating (011) layers, 2.4 to 3.6 Å apart.", "This is the lowest state found from nine collinear starts. The list's distances and energies, per Mn, are from rougher runs with fewer k-points, on the structure relaxed from parallel spins. With the two compared states relaxed and with the full k-points, this state lies 27 meV per Mn below parallel spins. The list leaves out further states, from −19.2 up."]}}